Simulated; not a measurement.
{"material": "amorphous In₅₆Ga₃₀Zn₁₄ oxide", "family": "amorphous oxide semiconductors", "design": {"base": "In", "second": "Ga", "second_percent": 30, "third": "Zn", "third_percent": 14, "fourth": null, "fourth_percent": 0}, "nominal_atomic_percent": {"Ga": 12.35, "In": 23.05, "O": 58.85, "Zn": 5.76}, "method": "The learned potential PET-MAD-S 1.6 cooled 6 melts of about 102 atoms (starting temperature 3200 to 3300 K) at 70 to 220 K/ps, with its pressure corrected to DFT's, to 45% of their starting temperature, and then to 300 K in a few ps. r²SCAN+rVV10 then relaxed each glass's atoms and volume at 0 K. Springs kept the hot anions from pairing. So fast a quench leaves more disorder than a real glass has, and the composition may really crystallise or unmix. VASP then calculated the cells in r²SCAN+rVV10 at one k-point, without spin. A cell counts as relaxed if no force is over 0.15 eV/Å. A learned potential proposes how the ions follow a strain or a field, and directions in which it slides are pinned. That can leave one cell's modulus a fifth too high. The moduli are Voigt's averages, an upper bound. Neighbours are counted within 1.32 times the cation's usual distance to its three nearest anions, and their means are over the cations. The mean bond length averages each kind of bond's median. The formation energy is from the elements' crystals and molecules, whose runs had their own cutoff and k-meshes, with no correction. The electrons' responses are plain r²SCAN's. ε∞ is from our DFT code, by perturbation theory on a 3×3×3 mesh, with the cells as VASP had relaxed them. The ions' part of κ is VASP's, with Born charges from a finite field at one k-point. The spectrum is VASP's, of independent electrons on a 3×3×3 mesh, with the empty bands raised by HSE06's shift. Tauc's line is fitted where α is 30,000 to 200,000 per cm, and no gap is given where it ends well below the cells' lowest transitions. The index is at 633 nm, from our DFT code's ε∞, with that spectrum's dispersion.", "check_against_measurements": {"summary": "Against measurements on dense films and bulk glasses of oxides and oxynitrides, this method's mean error, and its root-mean-square error in a change, were: density 1% low and 5% (45 cases); Young's modulus 18% low and 21% (29 cases); index 1% high and 3% (34 cases); dielectric constant κ 3% low and 37% (76 cases); Tauc gap 13% low and 23% (31 cases, and 1 with no value). Over amorphous materials of all sorts, they were 1% high and 2% for 50 bond lengths, and 1% high and 13% for 53 coordination numbers. No formation energy or thermal conductivity was compared. Those cases had ε∞ from VASP's finite field at one k-point, so the index and κ with our DFT code's ε∞ haven't been compared with measurements.", "properties": {"density": {"bar": "met", "least_change_taken_as_resolved": "12%"}, "Young's modulus": {"bar": "missed, with an error in a change of 21% (23% among films), against a bar of 11% and 64% for predicting no change", "least_change_taken_as_resolved": "26%"}, "refractive index": {"bar": "missed, with an error in a change of 4.1% among films, against a bar of 3.5% and 19% for predicting no change", "least_change_taken_as_resolved": "7%"}, "dielectric constant κ": {"bar": "missed, with an error in a change of 37% (45% among films), against a bar of 15% and 90% for predicting no change", "least_change_taken_as_resolved": "57%"}, "mean bond length": {"bar": "missed, with an error in a change of 2.7% among films, against a bar of 2% and 22% for predicting no change", "least_change_taken_as_resolved": "4%"}, "mean coordination number": {"bar": "missed, with an error in a change of 13% (15% among films), against a bar of 10% and 69% for predicting no change", "least_change_taken_as_resolved": "17%"}}}, "density_g_per_cm3": {"mean": 6.302, "standard_error": 0.033, "cells": 6}, "youngs_modulus_gpa": {"mean": 110.126, "standard_error": 4.169, "cells": 6}, "refractive_index": {"mean": 2.113, "standard_error": 0.006, "cells": 4}, "static_dielectric_constant": {"mean": 14.222, "standard_error": 0.337, "cells": 4}, "mean_coordination": {"mean": 5.1, "standard_error": 0.027, "cells": 6}, "mean_bond_length_angstrom": {"mean": 2.067, "standard_error": 0.003, "cells": 6}, "formation_energy_ev_per_atom": {"mean": -1.83, "standard_error": 0.009, "cells": 6}, "reuss_lower_bound_on_youngs_modulus_gpa": 102.863, "neighbours": {"Ga": {"O": {"number": 4.507, "median_distance_angstrom": 1.885}}, "In": {"O": {"number": 5.617, "median_distance_angstrom": 2.16}}, "O": {"Ga": {"number": 0.942, "median_distance_angstrom": 1.885}, "In": {"number": 2.206, "median_distance_angstrom": 2.16}, "Zn": {"number": 0.418, "median_distance_angstrom": 1.99}}, "Zn": {"O": {"number": 4.286, "median_distance_angstrom": 1.99}}}, "notes_on_the_results": {"remarks": ["1 of the 6 melts showed Bragg peaks at first, and ended amorphous only when cooled again, faster.", "HSE06's highest filled and lowest empty levels at Γ, which may be a defect's, lie 2.00, 2.25, 2.12, 2.19 eV apart in the cells. It puts the six levels on each side of the gap 1.13 eV further apart, on average, than r²SCAN does.", "No Tauc gap is given, since the fitted line ends below the cells' lowest transitions.", "The cells' own indices are 2.114, 2.103, 2.107, 2.128, and those cells' mean density is 6.258 g/cm³."]}, "run_times": ["r²SCAN response to a field in our DFT code, 4 runs (102 atoms): 27 to 31 s each on one H100."]}